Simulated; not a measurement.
{"material": "amorphous SiO₂/largely crystalline HfO₂ with an oxide layer of 50% Na and 50% Zr", "family": "dipole layers between amorphous silica and largely crystalline hafnia", "design": {"dopant": "Zr", "codopant": "Na", "share": 50}, "added_cations_1e14_per_cm2": {"Na": 3.63, "Zr": 3.63}, "method": "Learned potentials made this structure. NEP89 quenched the two films, and PET-MAD relaxed them, and then, with every mass set to 25 u, melted the middle of the stack at 5000 K, held it at 3200 K for 4.5 ps, cooled it to 1400 K in 9 ps and then to 100 K, and relaxed it. r²SCAN at 500 eV (PAW, Γ point, dipole correction) then relaxed it for up to 12 steps, towards 0.12 eV/Å. Atoms tagged 0 stayed where the potentials put them, and those tagged 2 moved as one body. The undoped stacks' and crystalline oxides' values were calculated beforehand in the DFT code, with the same PAW files. A threshold shift is the vacuum step of a blank, which is the same stack with a layer of HfO₂, less this stack's.", "check_against_measurements": "This method missed its check: for six elements, differences between mean shifts were 0.32 V off, where 0.25 was allowed and predicting no change gives 0.44. That supports a large change's direction, and not its size. The other quantities are unchecked. No measured shift was compared for Na. No measured shift was compared for Zr.", "limits": "There is no silicon channel, gate metal or fixed charge, and the layer was put at the interface by hand. The potentials have no explicit long-range electrostatics. PET-MAD's energies favour large dipoles more than r²SCAN's do, so it probably exaggerates differences between layers. The slab's free faces can set its gap. The melt's height is fixed by an assumed volume for each oxide, which the added thickness mostly repeats.", "note": "This is one small glass. Its step scatters from glass to glass by 0.6 to 1.2 V, depending on the layer, so only the mean of many is a prediction. A state's shares are as the DFT code divides it among the atoms, and another division would give other shares.", "zero_of_the_shifts": "The blank only adds HfO₂ to HfO₂, which should shift nothing, yet its vacuum step lies 0.26 ± 0.05 V from that of the stack with no layer, for an unknown cause. So the zero of these shifts is unsure by about that much, and those from the blank were mostly more negative than the measured ones.", "threshold_shift_of_all_cells_V": {"mean": -0.966, "standard_error": 0.083, "cells": 127, "mean_from_the_stack_with_no_layer": -0.701}, "r2SCAN": {"vacuum_step_hafnia_less_silica_eV": -0.163, "slab_gap_eV": 4.339, "highest_filled_state_shares": {"O": 0.94, "Si": 0.0, "Hf": 0.04, "Zr": 0.01, "Na": 0.01}, "lowest_empty_state_shares": {"O": 0.7, "Si": 0.23, "Hf": 0.01, "Zr": 0.02, "Na": 0.05}, "threshold_shift_V": -0.585, "largest_force_left_eV_per_angstrom": 0.085, "dopants": {"Na": {"effective_coordination_number": 4.41, "oxygen_bond_angstrom": 2.406, "share_of_its_oxygens_on_Si": 0.59, "share_of_its_oxygens_on_Hf": 0.41}, "Zr": {"effective_coordination_number": 5.45, "oxygen_bond_angstrom": 2.085, "share_of_its_oxygens_on_Si": 0.39, "share_of_its_oxygens_on_Hf": 0.61}}, "Si_O_Si_bridges": 44, "oxygens_on_one_Si": 8, "O_O_bonds": 0}, "structure_from_the_learned_potentials": {"cell_angstrom": [10.5, 10.5, 29.0], "elements": "O Si Si O Si Si O O O O O O O O Si Si O Si O O Si O Si O O O O O O O O O Si Si Si Si O Si O O O O O O O O O Si Si Si O O Si O Si Si Si O O Si O Si O O O O O O O O Si O O O O Hf O Hf Hf O O Hf O O Hf O O O O O O O O O Hf O O O O Hf Hf O Hf Hf Hf O O Hf O Hf O O Hf Hf Hf O Hf O Hf Hf O Hf O O O O O O O O O O O O Hf O O Hf O O Hf Hf O O Zr O O Zr Na O Zr Zr O O O Na O Na Na O O O", "tags": "001111010100100111101010100001111000001110011111100001000101111000001001212112212111211222221112121212211222212222211212111111122121111222211212111111111111111111", "positions_angstrom": [[3.792, 8.636, 7.883], [7.759, 6.128, 6.15], [9.728, 1.287, 9.767], [5.171, 9.494, 12.478], [10.468, 8.828, 9.141], [2.246, 9.382, 11.165], [2.529, 9.743, 5.954], [4.088, 4.96, 10.024], [0.84, 8.974, 7.757], [9.554, 7.466, 9.158], [9.82, 1.981, 8.286], [0.315, 0.647, 6.266], [0.974, 8.758, 10.394], [5.934, 2.507, 5.86], [5.158, 8.145, 8.624], [6.488, 0.04, 12.128], [0.762, 4.43, 14.684], [3.198, 1.143, 9.302], [6.394, 1.422, 12.955], [5.305, 6.587, 8.242], [0.69, 0.844, 12.539], [7.894, 6.068, 7.761], [4.362, 3.497, 10.7], [7.062, 10.428, 5.814], [5.793, 2.889, 10.183], [6.581, 5.103, 5.702], [7.075, 1.338, 8.012], [5.059, 8.904, 5.577], [7.426, 7.683, 5.741], [5.332, 8.236, 10.213], [3.112, 8.112, 11.686], [6.397, 0.381, 10.45], [8.851, 3.87, 11.228], [0.003, 4.905, 6.289], [1.467, 10.311, 7.039], [2.9, 5.617, 6.083], [6.392, 8.9, 7.882], [5.436, 4.038, 6.167], [4.39, 3.949, 12.236], [5.152, 6.709, 12.419], [8.736, 2.352, 10.528], [0.161, 3.307, 6.136], [8.515, 2.015, 5.963], [7.638, 4.077, 12.248], [1.872, 10.206, 12.501], [0.395, 1.102, 10.911], [3.139, 2.471, 10.274], [0.136, 3.457, 13.554], [6.068, 1.513, 9.323], [7.073, 1.446, 6.393], [10.377, 5.223, 7.888], [4.625, 1.343, 8.591], [3.629, 8.592, 6.247], [8.821, 5.008, 10.039], [6.535, 8.962, 6.243], [9.963, 1.967, 6.666], [4.356, 5.309, 8.507], [5.69, 4.834, 14.184], [9.2, 5.596, 5.568], [4.54, 5.314, 13.144], [3.158, 10.312, 10.219], [4.734, 8.12, 11.737], [9.476, 10.156, 9.371], [1.372, 5.433, 5.615], [4.016, 4.548, 5.496], [2.956, 5.472, 7.708], [5.168, 4.098, 7.782], [2.117, 0.875, 8.112], [1.185, 2.241, 13.193], [3.246, 7.139, 5.675], [9.157, 5.873, 8.741], [10.239, 4.091, 12.07], [4.252, 7.478, 23.504], [2.793, 6.882, 18.613], [0.754, 10.292, 23.459], [6.038, 10.5, 19.234], [4.301, 9.159, 19.732], [0.754, 3.672, 21.969], [4.254, 8.924, 21.982], [9.339, 3.814, 17.832], [6.006, 5.087, 21.488], [2.251, 5.169, 19.4], [7.724, 6.504, 19.238], [4.276, 1.194, 19.57], [4.253, 3.671, 21.971], [0.628, 1.148, 19.371], [9.838, 1.5, 16.796], [6.006, 10.337, 21.498], [0.753, 5.038, 23.444], [7.752, 10.291, 23.459], [7.756, 5.039, 23.444], [2.504, 5.086, 21.488], [7.804, 3.985, 19.936], [7.388, 4.012, 15.769], [2.524, 0.088, 19.292], [7.751, 2.234, 23.5], [9.614, 6.676, 17.647], [7.751, 7.478, 23.503], [7.426, 1.516, 15.501], [6.003, 6.334, 23.074], [0.86, 7.789, 18.101], [4.252, 2.232, 23.502], [0.754, 8.926, 21.984], [0.605, 2.651, 18.013], [7.682, 2.516, 17.296], [2.504, 2.557, 21.687], [9.504, 7.811, 21.693], [7.754, 8.925, 21.983], [9.502, 10.338, 21.503], [6.224, 5.2, 19.483], [6.003, 7.811, 21.691], [2.503, 10.338, 21.5], [9.503, 6.332, 23.074], [9.502, 1.09, 23.083], [2.503, 6.333, 23.074], [0.892, 9.145, 19.857], [9.386, 5.297, 19.273], [0.754, 2.234, 23.499], [9.496, 10.403, 19.42], [6.003, 1.086, 23.081], [5.333, 6.375, 18.181], [7.991, 8.04, 17.506], [1.667, 4.411, 17.57], [2.533, 9.309, 17.698], [0.691, 3.799, 19.828], [1.424, 7.024, 16.221], [6.195, 3.939, 17.897], [9.503, 2.559, 21.689], [4.258, 10.29, 23.456], [5.832, 1.456, 17.652], [4.255, 5.037, 23.445], [4.148, 4.087, 19.675], [0.607, 6.383, 19.622], [9.768, 9.168, 17.897], [4.236, 8.034, 17.77], [9.504, 5.086, 21.487], [6.002, 2.558, 21.688], [7.752, 3.673, 21.97], [2.504, 7.812, 21.692], [2.511, 1.795, 17.809], [4.324, 2.696, 18.063], [2.503, 1.088, 23.082], [7.753, 9.254, 19.822], [0.754, 7.478, 23.503], [9.074, 0.454, 15.229], [10.1, 0.191, 13.51], [3.151, 5.68, 13.845], [5.767, 5.384, 16.272], [2.642, 8.144, 14.4], [7.223, 6.796, 16.145], [7.162, 3.078, 13.947], [2.39, 5.368, 15.752], [8.347, 9.243, 15.798], [4.008, 4.131, 16.48], [4.178, 6.944, 16.004], [7.72, 8.875, 10.184], [7.708, 9.565, 12.348], [7.205, 8.153, 14.151], [9.36, 5.293, 15.887], [7.986, 1.152, 18.893], [9.233, 2.78, 14.077], [6.067, 9.071, 17.755]]}, "structure_after_r2SCAN": {"cell_angstrom": [10.5, 10.5, 29.0], "elements": "O Si Si O Si Si O O O O O O O O Si Si O Si O O Si O Si O O O O O O O O O Si Si Si Si O Si O O O O O O O O O Si Si Si O O Si O Si Si Si O O Si O Si O O O O O O O O Si O O O O Hf O Hf Hf O O Hf O O Hf O O O O O O O O O Hf O O O O Hf Hf O Hf Hf Hf O O Hf O Hf O O Hf Hf Hf O Hf O Hf Hf O Hf O O O O O O O O O O O O Hf O O Hf O O Hf Hf O O Zr O O Zr Na O Zr Zr O O O Na O Na Na O O O", "tags": "001111010100100111101010100001111000001110011111100001000101111000001001212112212111211222221112121212211222212222211212111111122121111222211212111111111111111111", "positions_angstrom": [[3.792, 8.636, 7.883], [7.759, 6.128, 6.15], [9.714, 1.263, 9.75], [5.133, 9.454, 12.454], [10.455, 8.825, 9.13], [2.243, 9.371, 11.134], [2.529, 9.743, 5.954], [4.078, 4.94, 10.012], [0.84, 8.974, 7.757], [9.549, 7.461, 9.153], [9.82, 1.981, 8.286], [0.315, 0.647, 6.266], [0.952, 8.766, 10.385], [5.934, 2.507, 5.86], [5.158, 8.145, 8.624], [6.429, 0.008, 12.086], [0.663, 4.406, 14.556], [3.199, 1.128, 9.293], [6.293, 1.406, 12.856], [5.305, 6.587, 8.242], [0.677, 0.803, 12.49], [7.894, 6.068, 7.761], [4.344, 3.465, 10.667], [7.062, 10.428, 5.814], [5.785, 2.875, 10.165], [6.581, 5.103, 5.702], [7.075, 1.338, 8.012], [5.059, 8.904, 5.577], [7.426, 7.683, 5.741], [5.34, 8.233, 10.201], [3.088, 8.079, 11.617], [6.366, 0.335, 10.406], [8.811, 3.83, 11.17], [0.003, 4.905, 6.289], [1.467, 10.311, 7.039], [2.9, 5.617, 6.083], [6.392, 8.9, 7.882], [5.436, 4.038, 6.167], [4.337, 3.88, 12.201], [5.121, 6.66, 12.326], [8.693, 2.301, 10.496], [0.161, 3.307, 6.136], [8.515, 2.015, 5.963], [7.587, 4.073, 12.156], [1.894, 10.201, 12.466], [0.402, 1.077, 10.858], [3.112, 2.456, 10.242], [0.072, 3.401, 13.452], [6.066, 1.498, 9.319], [7.073, 1.446, 6.393], [10.377, 5.223, 7.888], [4.625, 1.343, 8.591], [3.629, 8.592, 6.247], [8.79, 4.974, 9.993], [6.535, 8.962, 6.243], [9.963, 1.967, 6.666], [4.356, 5.309, 8.507], [5.62, 4.831, 14.061], [9.2, 5.596, 5.568], [4.459, 5.288, 13.042], [3.168, 10.284, 10.186], [4.705, 8.089, 11.704], [9.452, 10.141, 9.333], [1.372, 5.433, 5.615], [4.016, 4.548, 5.496], [2.956, 5.472, 7.708], [5.168, 4.098, 7.782], [2.117, 0.875, 8.112], [1.15, 2.198, 13.15], [3.246, 7.139, 5.675], [9.157, 5.873, 8.741], [10.22, 4.038, 11.964], [4.125, 7.43, 23.243], [2.661, 6.831, 18.317], [0.628, 10.244, 23.198], [5.909, 10.482, 18.985], [4.163, 9.119, 19.479], [0.627, 3.625, 21.708], [4.128, 8.876, 21.721], [9.248, 3.786, 17.598], [5.879, 5.04, 21.226], [2.132, 5.144, 19.158], [7.606, 6.46, 19.013], [4.144, 1.164, 19.326], [4.126, 3.624, 21.71], [0.516, 1.129, 19.146], [9.724, 1.417, 16.642], [5.879, 10.289, 21.236], [0.626, 4.99, 23.183], [7.625, 10.244, 23.197], [7.629, 4.991, 23.183], [2.377, 5.038, 21.227], [7.681, 3.936, 19.666], [7.328, 4.006, 15.609], [2.396, 0.061, 19.04], [7.624, 2.186, 23.239], [9.496, 6.659, 17.442], [7.624, 7.431, 23.242], [7.336, 1.501, 15.349], [5.876, 6.286, 22.813], [0.731, 7.762, 17.87], [4.125, 2.184, 23.241], [0.627, 8.878, 21.723], [0.505, 2.619, 17.778], [7.572, 2.507, 17.129], [2.378, 2.51, 21.426], [9.377, 7.763, 21.431], [7.627, 8.877, 21.722], [9.376, 10.29, 21.241], [6.103, 5.17, 19.252], [5.876, 7.763, 21.43], [2.376, 10.291, 21.239], [9.376, 6.285, 22.813], [9.375, 1.043, 22.822], [2.376, 6.286, 22.813], [0.767, 9.116, 19.594], [9.276, 5.263, 19.04], [0.627, 2.186, 23.238], [9.385, 10.389, 19.164], [5.876, 1.039, 22.82], [5.206, 6.376, 17.985], [7.867, 8.025, 17.352], [1.565, 4.376, 17.335], [2.411, 9.291, 17.44], [0.581, 3.768, 19.574], [1.276, 7.024, 15.972], [6.06, 3.918, 17.672], [9.376, 2.511, 21.428], [4.131, 10.242, 23.195], [5.709, 1.445, 17.424], [4.128, 4.99, 23.183], [4.021, 4.053, 19.425], [0.499, 6.351, 19.393], [9.652, 9.15, 17.643], [4.113, 8.023, 17.542], [9.378, 5.038, 21.226], [5.875, 2.511, 21.427], [7.625, 3.625, 21.709], [2.377, 7.764, 21.431], [2.391, 1.75, 17.552], [4.192, 2.671, 17.818], [2.377, 1.041, 22.821], [7.644, 9.193, 19.528], [0.627, 7.43, 23.242], [8.963, 0.395, 15.066], [10.065, 0.11, 13.385], [3.034, 5.662, 13.644], [5.673, 5.379, 16.102], [2.5, 8.195, 14.324], [7.121, 6.772, 15.976], [7.078, 3.059, 13.835], [2.295, 5.379, 15.575], [8.183, 9.222, 15.62], [3.901, 4.124, 16.259], [4.067, 6.925, 15.777], [7.714, 8.854, 10.175], [7.668, 9.557, 12.307], [7.153, 8.06, 14.006], [9.26, 5.31, 15.68], [7.835, 1.122, 18.706], [9.164, 2.708, 13.924], [5.926, 9.067, 17.509]]}, "run_times": ["melt and quench of 2 cells with the learned potential PET-MAD, 64 runs (162 atoms): 2,088 to 6,656 s each on 4 vCPUs (AMD EPYC, Intel Xeon).", "r²SCAN relaxation, 127 runs (162 atoms): 109 to 982 s each on 16 vCPUs (AMD EPYC, Intel Xeon).", "HSE06 single point, 4 runs (162 atoms): 477 to 1,001 s each on 16 vCPUs (AMD EPYC, Intel Xeon)."]}